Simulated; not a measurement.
{"formula": "RbAgYBr6", "space_group": "C2", "property": "relaxed structure and formation energy", "method": {"name": "r²SCAN+rVV10", "program": "dft"}, "notes": ["The hull is built from a list of measured and predicted phases of these elements, in the same method. Most of those were relaxed by a learned potential and then loosely by DFT, which in a few left the potential's cell as it was.", "In our tests the cohesive energies of 22 transition metals missed by 0.4 eV per atom on average, and a compound carries its elements' errors in proportion.", "A label such as Br1 counts that element's sites, in the structure's order.", "The formation energy is relative to bcc Rb, fcc Ag, hcp Y (ferromagnetic in r²SCAN+rVV10, unlike the real metal; the moments lower that metal by about 40 meV per Y atom) and solid Br₂.", "Our list of phases has no other structure of this formula, so none was compared.", "Its gap is called direct or indirect in the zone of the magnetic cell, which is twice as large as the crystal's primitive cell and folds its bands.", "Without a U, the gap in r²SCAN+rVV10 of a compound with moments on an open d shell can be several times too narrow.", "r²SCAN+rVV10 can choose the wrong magnetic order, or give one to a crystal that really has none."], "structure": {"cell": {"a": 7.532, "b": 11.757, "c": 7.279, "beta": 95.47}, "sites": [["Rb", "2a", 0, 0, 0], ["Ag", "2b", 0, 0.3142, 0.5], ["Y", "2b", 0, 0.6616, 0.5], ["Br", "4c", 0.1154, 0.4744, 0.7286], ["Br", "4c", 0.1877, 0.7945, 0.7549], ["Br", "4c", 0.191, 0.1615, 0.6928]], "relaxed_in": "r²SCAN+rVV10", "before_relaxation": {"source": "a calculated one from the Alexandria database", "space_group": "C2", "cell": {"a": 7.659, "b": 12.058, "c": 7.685, "beta": 94.64}, "sites": [["Rb", "2a", 0, 0, 0], ["Ag", "2b", 0, 0.3193, 0.5], ["Y", "2b", 0, 0.6653, 0.5], ["Br", "4c", 0.1122, 0.4801, 0.7163], ["Br", "4c", 0.1764, 0.7959, 0.7455], ["Br", "4c", 0.1885, 0.1677, 0.6832]]}}, "values": {"formation_energy_eV_per_atom": -1.465, "energy_above_hull_meV_per_atom": 63, "cohesive_energy_eV_per_atom": 3.38, "band_gap_eV": 0.46, "gap_is_direct": false, "least_direct_gap_eV": 0.53, "density_g_per_cm3": 3.94, "volume_Å3_per_atom": 35.65, "magnetic_order": "antiferromagnetic", "kind_of_order_is_decided_in_this_method": true, "net_moment_μB_per_formula_unit": 0.0, "dimensions_of_bonding": 3, "is_polar": true, "nearest_neighbours_Å": {"Ag–Br": 2.61, "Y–Br": 2.72, "Rb–Br": 3.36}, "neighbours": {"Rb": "6 Br (4 at 3.36 and 2 at 3.39 Å) [RbBr₆ octahedron, angles 80 to 111°]", "Ag": "6 Br (2 at 2.61, 2 at 2.62 and 2 at 3.14 Å) [AgBr₆ octahedron, uneven bonds, angles 82 to 102°]", "Y": "6 Br (2 at 2.72, 2 at 2.83 and 2 at 2.85 Å) [YBr₆ octahedron, angles 79 to 110°]", "Br1": "1 Ag at 2.61 Å, 1 Y at 2.85 Å and 1 Rb at 3.36 Å", "Br2": "1 Y at 2.72 Å, 1 Ag at 3.14 Å and 1 Rb at 3.39 Å", "Br3": "1 Ag at 2.62 Å, 1 Y at 2.83 Å and 1 Rb at 3.36 Å"}, "lowest_mixture_of_other_formulas": [{"formula": "RbAgBr3", "space_group": "Pm-3m", "share_of_atoms": 0.556, "formation_energy_eV_per_atom": -1.045, "structure_is_by_analogy": true}, {"formula": "YBr3", "space_group": "R-3", "share_of_atoms": 0.444, "formation_energy_eV_per_atom": -2.132, "structure_is_by_analogy": true}], "energy_above_that_mixture_meV_per_atom": 63}, "notes_on_the_results": {"notes": ["DFT reaches this structure both by itself and after a learned potential has taken the relaxation's first steps. No distortion of lower symmetry was looked for, except any that an order of spins or orbitals brings, so the crystal may be unstable against one.", "Through its 6 Br, Ag shares edges with 3 Y. Through its 6 Br, Y shares edges with 3 Ag. That count leaves out Rb."], "on_the_method": {"known_error": "On compounds with a large volume per atom in our tests, it missed measured formation enthalpies by 0.06 eV per atom and volumes by 1.7% on average. Its competing phases and elements may have used any of our builds. Put on one zero, their energies agreed within 0.13 meV per atom in nine of ten, but about one magnetic run in fifty ended in another state."}}, "run_times": {"relaxation_and_ground_state": ["The learned potential PET-MAD, first guess at the structure, which DFT may not use (9 atoms): 17 s on 4 vCPUs (AMD EPYC).", "r²SCAN+rVV10 single point, 4 runs (9 atoms): from 19 s (60 k-points, light settings) to 34 s (60 k-points, spin-polarised, light settings) on 4 vCPUs (Intel Xeon), summing to 99 s.", "r²SCAN+rVV10 single point, 8 runs (spin-polarised): from 12 s (9 atoms, 64 k-points, light settings) to 24 s (18 atoms, 32 k-points, light settings) on 16 vCPUs (Intel Xeon), summing to 2.6 min.", "r²SCAN+rVV10 relaxation, 6 runs (spin-polarised): from 26 s (9 atoms, 150 k-points, 2 steps) to 36 s (9 atoms, 128 k-points, 2 steps) on 16 vCPUs (Intel Xeon), summing to 3.0 min.", "r²SCAN+rVV10 single point with band energies, 2 runs (18 atoms, 75 k-points, spin-polarised): 60 s (bands at 43 k-points) and 86 s (bands at 90 k-points) on 16 vCPUs (Intel Xeon).", "Together these used 2.3 vCPU-hours."]}}